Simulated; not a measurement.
{"formula": "Ni2Si", "space_group": "Pnma", "property": "the elastic constants, and the bulk, shear and Young's moduli", "method": {"name": "small strains, starting from the crystal as relaxed in r²SCAN", "program": "our DFT code", "run_in": "r²SCAN", "as_run": ["Our DFT code strained the relaxed crystal, in r²SCAN."], "in_general": "The cell is strained slightly along each independent direction, its atoms are relaxed, and the elastic constants are read from the stresses, in the ground state's own method and magnetic order. The moduli are Hill's means for a dense polycrystal at 0 K. They say how a perfect crystal gives at first, and nothing of when it yields or breaks. Our DFT code, VASP or ABINIT gives the forces and stresses, and our own scripts fit the constants to them. Outside our DFT code they also relax the atoms, and they correct VASP's stress for its cutoff."}, "notes": ["Our DFT code strained the relaxed crystal, in r²SCAN."], "structure": {"cell": {"a": 4.935, "b": 3.698, "c": 7.006}, "sites": [["Ni", "4c", 0.042, 0.25, 0.2058], ["Ni", "4c", 0.1707, 0.25, 0.56], ["Si", "4c", 0.2102, 0.25, 0.8857]], "relaxed_in": "r²SCAN", "starting_structure": "a measured one from the Crystallography Open Database"}, "values": {"bulk_modulus_in_GPa": 215, "shear_modulus_in_GPa": 72, "Young's_modulus_in_GPa": 194}, "notes_on_the_results": {"notes": ["Elastic constants in GPa (atoms relaxed under strains of about 2%, x along a and y in the plane of a and b): C₁₁ = 251, C₁₂ = 163, C₁₃ = 156, C₂₂ = 378, C₂₃ = 175, C₃₃ = 362, C₄₄ = 63.0, C₅₅ = 59.7, C₆₆ = 79.3.", "A polycrystal, by Hill's mean: bulk modulus 215 GPa, shear modulus 72.1 GPa, Young's modulus 194 GPa, Poisson's ratio 0.35."]}, "run_times": {"this_calculation": ["Our DFT code, r²SCAN relaxation in a fixed cell for the elastic constants, 6 runs (12 atoms, 2,520 k-points): from 2.5 min (4 steps) to 4.0 min (5 steps) on 16 vCPUs (AMD EPYC), summing to 19 min."]}}